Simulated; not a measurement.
{"formula": "K4Na2Si6O15", "space_group": "C2/c", "property": "point defect", "of": {"defect": "Si vacancy", "site_is_one_of": [["Si", "8f", 0.0665, 0.2463, 0.887], ["Si", "8f", 0.1507, 0.1076, 0.5007], ["Si", "8f", 0.1746, 0.4531, 0.3856]]}, "method": {"name": "r²SCAN supercell at one k-point, searched from several starting structures in PBEsol, corrected for its size, and set against HSE06's band edges", "program": "VASP 6.6.1, with our DFT code for the band edges and the permittivity, and pydefect 0.10.1 for the correction"}, "notes": ["Charges from +2 to −4 were calculated, in a supercell of 108 atoms whose images lie 10.5 Å apart. There, at one mean-value k-point, away from Γ, VASP relaxed 61 defect structures with PBEsol, and then, with r²SCAN, the best at each charge that the defect held. A relaxation stops, often at its first step in the second functional, once it is predicted to gain under 4 meV more in the first or 8 meV in the second, and that gain is counted. One that runs out of steps may have up to 50 meV left. The size correction (after Kumagai and Oba) uses a static permittivity of 5.1 to 6.9 by axis.", "Only the nearest neighbours are listed, so longer bonds may be left out.", "The remaining notes are on the crystal's structure and ground state.", "The gap in r²SCAN is typically 20 to 30% too narrow, by our tests."], "caution": "Some of these results are doubtful; see the notes after them.", "structure": {"cell": {"a": 19.759, "b": 7.329, "c": 12.685, "beta": 117.91}, "sites": [["K", "8f", 0.0634, 0.1257, 0.1686], ["K", "8f", 0.2479, 0.3167, 0.1634], ["Na", "8f", 0.0813, 0.4121, 0.5904], ["Si", "8f", 0.0665, 0.2463, 0.887], ["Si", "8f", 0.1507, 0.1076, 0.5007], ["Si", "8f", 0.1746, 0.4531, 0.3856], ["O", "4e", 0, 0.7249, 0.25], ["O", "8f", 0.0422, 0.3157, 0.9815], ["O", "8f", 0.0867, 0.0254, 0.8961], ["O", "8f", 0.1321, 0.3089, 0.435], ["O", "8f", 0.1441, 0.1144, 0.6194], ["O", "8f", 0.1457, 0.3434, 0.9021], ["O", "8f", 0.1596, 0.4164, 0.2545], ["O", "8f", 0.234, 0.04, 0.5144]], "relaxed_in": "r²SCAN", "starting_structure": "a measured one from the Crystallography Open Database"}, "values": {"stable_charges": null, "transition_levels": null, "formation_energy_with_fermi_level_at_valence_band_top_eV": null, "formation_energy_with_fermi_level_in_mid_gap_eV": null}, "ground_state": {"method": "r²SCAN", "program": "our DFT code", "energy_above_hull_meV_per_atom": 4, "magnetic_order": "none"}, "notes_on_the_results": {"notes": ["The band edges are HSE06's, by our DFT code, 6.0 eV apart. Aligned by the mean electrostatic potential, HSE06's valence-band top lies 0.82 eV below r²SCAN's, and its conduction-band bottom 0.27 eV above r²SCAN's, whose gap is 4.90 eV with the supercell's settings. Unless it is said below, a deep level stays put while those edges move, so its depth changes by that edge's shift.", "The defect's levels aren't settled, since at a charge of +2, 0 and −2 a run didn't finish or didn't settle, and at a charge of −4 the whole cell rearranged. Started from the same rearrangement, the perfect supercell gains nothing that matters in PBEsol, so the rearrangement is the defect's own, and reaches too far for this cell.", "The study goes on without counting those runs of the defect, so none of the numbers below is settled. That leaves no calculated state at a charge of −4, though one there may be stable. It may lie far lower, so any formation energy below may be far too high, and any charge beyond those that were calculated is a guess. As the Fermi level rises through the gap, the defect's charge goes from +1 to 0, then −1, then −2, then −3. (+1/0) lies 1.49 eV above the valence-band top and 4.50 eV below the conduction-band bottom. (0/−1) lies 2.50 eV above the valence-band top and 3.48 eV below the conduction-band bottom. (−1/−2) lies 3.10 eV above the valence-band top and 2.88 eV below the conduction-band bottom. (−2/−3) lies 5.22 eV above the valence-band top and 0.77 eV below the conduction-band bottom.", "At a charge of −3, with one unpaired electron and 96% of the atoms' spin on one O, one K atom nearby moves 1.2 Å towards the site, and then has 5 O at 2.52 to 2.85 Å, while one other K atom moves 0.8 Å towards the site. At a charge of −2, one O atom nearby moves 2.1 Å, into the empty site, and then has 1 O at 1.52 Å and 1 Si at 1.84 Å, while 2 other O atoms move 1.8 Å away from the site. At a charge of −1, with one unpaired electron and 59% of the atoms' spin on one O, one O atom nearby moves 1.1 Å, and then has 1 O at 1.37 Å, while 4 other O atoms move 0.6 to 0.9 Å. At a charge of 0, one O atom nearby moves 1.7 Å, into the empty site, and then has 2 O at 1.43 to 1.49 Å. At a charge of +1, with one unpaired electron and 66% of the atoms' spin on one O, one O atom nearby moves 1.8 Å, into the empty site, and then has 2 O at 1.44 to 1.47 Å.", "Formation energy, not settled: 5.15 eV with the Fermi level in mid-gap (4.15 eV at the valence-band top and −1.49 eV at the conduction-band bottom), under the conditions of growth that favour the defect most, with a chemical potential, counted from the element at 0 K, of −7.18 eV for Si, in equilibrium with O₂ gas at 1000 K and 1 bar, solid KNaSi₂O₅ from the Materials Project and solid KNaSiO₃ (structure by analogy). Under the conditions that favour it least, it costs 7.18 eV more. Where the energy is below zero, the defect would form until it had moved the Fermi level. These energies put the crystal 4 meV per atom above its competing phases of other formulas, which is within the functional's error, so it is taken as level with them, which narrows the chemical potentials' range or fixes them.", "At a charge of −2 the defect can capture a hole from the valence-band top, which frees 3.10 eV. Its luminescence isn't settled, since its levels aren't, so these numbers are only for information. The atoms then rearrange, by 18.0 amu^½ Å in mass-weighted distance, and give 1.12 eV to phonons, so the emission peaks at 1.98 eV. Of that relaxation, 0.36 eV is the correction for the cell's size, mostly for the ions' polarisation beyond it. The motion and its forces are only those within the cell. An atom moves by 1.5 Å or more, so that distance is too long if a like site lies nearer. By the forces that set off that motion, the phonons' mean energy is 43 meV, and so the Huang–Rhys factor is 26. That makes the band 0.52 eV wide at half its height in the cold, and 0.63 eV at 300 K. The two states' parabolas cross 0.88 eV up, which is the classical barrier to capture without light. Any error in HSE06's gap passes into these energies.", "At a charge of +2, +1, 0, −2 and −4 at least one starting structure didn't settle, or rearranged the whole cell, and is left out. It didn't settle on every site, so a lower one may have been missed. At a charge of −2 or above, the vacancy's holes can bond the anions around it in many ways. So further starting structures brought those anions together, or moved one towards the empty site. The most promising new structures, if any, were also relaxed in r²SCAN, and count where it finds them clearly lower. A still lower one isn't ruled out.", "These further numbers aren't settled. A state at a charge of −4 isn't counted, since the whole cell rearranged. If it is counted, then by r²SCAN's own states, at +2, +1, 0, −1, −2, −3 and −4, (−2/−4) lies 1.02 eV below the conduction-band bottom."], "on_the_method": {"known_error": "This sort of defect wasn't checked systematically, but donors' levels deeper than 0.1 eV were 0.4 eV from measured ones on average, and anion vacancies' 0.6 eV; formation energies were 0.5 eV off for Schottky and Frenkel pairs, nearly all in halides, and a like calculation of neutral oxygen vacancies was 0.8 eV off."}}, "run_times": {"this_property": ["Our DFT code, r²SCAN single point (54 atoms, 16 k-points): 23 s on 4 vCPUs (AMD EPYC).", "Our DFT code, HSE06 single point with band energies (54 atoms, 12 k-points, bands at 2 k-points): 6.3 min on 32 vCPUs (Intel Xeon).", "Our DFT code, r²SCAN single point with band energies (54 atoms, 30 k-points, bands at 4 k-points): 27 s on 4 vCPUs (Intel Xeon 6975P-C).", "Our DFT code, r²SCAN DFPT Γ-point phonons, permittivity and Born charges with their ground state (54 atoms, 16 k-points, further k-points of its own for the field's response): 2.1 min on 16 vCPUs (AMD EPYC).", "pydefect, finite-size charge corrections, 45 runs: 2 to 4 s each on 4 vCPUs, summing to 2.1 min.", "Its runs, timed or not, include those on the perfect crystal, and any on an element, but not those behind its hull of competing phases."]}}